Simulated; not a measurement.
{"material": "amorphous SiO₂/largely crystalline HfO₂ with an oxide layer of 75% Mg and 25% Ca", "family": "dipole layers between amorphous silica and largely crystalline hafnia", "design": {"dopant": "Mg", "codopant": "Ca", "share": 25}, "added_cations_1e14_per_cm2": {"Ca": 1.81, "Mg": 5.44}, "method": "Learned potentials made this structure. NEP89 quenched the two films, and PET-MAD relaxed them, and then, with every mass set to 25 u, melted the middle of the stack at 5000 K, held it at 3200 K for 4.5 ps, cooled it to 1400 K in 9 ps and then to 100 K, and relaxed it. r²SCAN at 500 eV (PAW, Γ point, dipole correction) then relaxed it for up to 12 steps, towards 0.12 eV/Å. Atoms tagged 0 stayed where the potentials put them, and those tagged 2 moved as one body. The undoped stacks' and crystalline oxides' values were calculated beforehand in the DFT code, with the same PAW files. A threshold shift is the vacuum step of a blank, which is the same stack with a layer of HfO₂, less this stack's.", "check_against_measurements": "This method missed its check: for six elements, differences between mean shifts were 0.32 V off, where 0.25 was allowed and predicting no change gives 0.44. That supports a large change's direction, and not its size. The other quantities are unchecked. No measured shift was compared for Ca.", "limits": "There is no silicon channel, gate metal or fixed charge, and the layer was put at the interface by hand. The potentials have no explicit long-range electrostatics. PET-MAD's energies favour large dipoles more than r²SCAN's do, so it probably exaggerates differences between layers. The slab's free faces can set its gap. The melt's height is fixed by an assumed volume for each oxide, which the added thickness mostly repeats.", "note": "This is one small glass. Its step scatters from glass to glass by 0.6 to 1.2 V, depending on the layer, so only the mean of many is a prediction. A state's shares are as the DFT code divides it among the atoms, and another division would give other shares.", "zero_of_the_shifts": "The blank only adds HfO₂ to HfO₂, which should shift nothing, yet its vacuum step lies 0.26 ± 0.05 V from that of the stack with no layer, for an unknown cause. So the zero of these shifts is unsure by about that much, and those from the blank were mostly more negative than the measured ones.", "threshold_shift_of_all_cells_V": {"mean": -0.391, "standard_error": 0.074, "cells": 128, "mean_from_the_stack_with_no_layer": -0.126}, "r2SCAN": {"vacuum_step_hafnia_less_silica_eV": 0.964, "slab_gap_eV": 3.221, "highest_filled_state_shares": {"O": 0.95, "Si": 0.0, "Hf": 0.05, "Mg": 0.0, "Ca": 0.0}, "lowest_empty_state_shares": {"O": 0.66, "Si": 0.3, "Hf": 0.02, "Mg": 0.02, "Ca": 0.0}, "threshold_shift_V": -2.513, "largest_force_left_eV_per_angstrom": 0.108, "dopants": {"Ca": {"effective_coordination_number": 3.86, "oxygen_bond_angstrom": 2.331, "share_of_its_oxygens_on_Si": 0.5, "share_of_its_oxygens_on_Hf": 0.62}, "Mg": {"effective_coordination_number": 4.37, "oxygen_bond_angstrom": 2.041, "share_of_its_oxygens_on_Si": 0.63, "share_of_its_oxygens_on_Hf": 0.53}}, "Si_O_Si_bridges": 41, "oxygens_on_one_Si": 14, "O_O_bonds": 0}, "structure_from_the_learned_potentials": {"cell_angstrom": [10.5, 10.5, 28.0], "elements": "O O Si O O O O O O O Si O O O Si Si O O Si Si O O Si Si O O Si O Si Si O Si Si Si Si Si O Si Si O Si O Si O O O O O Si O O O O O O Si O O O O O O O Si O O Si O O O O O Hf O O Hf O O O O O Hf Hf Hf O Hf O O O O Hf O O O Hf O O Hf Hf O O O O O O O Hf O O O Hf Hf Hf O O O O O O O O Hf O O O Hf Hf Hf O Hf O Hf O O Hf O O O O Hf Hf Hf O O Mg Ca Ca O Mg O O O Mg O O Mg Mg O Mg O", "tags": "0101110100101101000010010111110001110000000001010000111101111101111110002112122122111122222122111122112112122111211221212211211212222112112212211111111111111111", "positions_angstrom": [[8.918, 8.432, 8.229], [3.348, 0.498, 11.886], [9.775, 1.052, 6.995], [8.055, 10.171, 9.864], [9.052, 7.957, 10.768], [5.88, 0.466, 11.013], [4.837, 8.443, 7.827], [7.315, 8.4, 12.84], [6.283, 1.078, 8.443], [0.777, 1.049, 6.408], [5.765, 7.932, 12.974], [5.702, 6.305, 5.398], [0.356, 9.709, 9.914], [5.009, 6.597, 9.837], [7.134, 6.383, 6.271], [0.4, 8.174, 14.276], [3.78, 4.45, 5.144], [2.109, 9.531, 5.283], [1.842, 8.138, 6.124], [5.511, 2.351, 7.797], [9.761, 7.438, 13.174], [2.535, 3.349, 7.097], [4.111, 5.93, 5.794], [8.084, 3.858, 10.339], [6.579, 3.515, 7.574], [0.985, 6.961, 15.156], [0.654, 0.893, 9.665], [4.099, 4.814, 11.531], [8.81, 8.471, 12.298], [9.295, 9.114, 9.641], [4.159, 5.885, 7.418], [8.142, 3.76, 7.296], [2.794, 3.078, 8.666], [3.017, 1.602, 13.103], [2.576, 4.324, 11.388], [8.936, 3.039, 14.451], [8.94, 2.442, 6.696], [2.239, 0.499, 5.981], [9.228, 8.556, 6.638], [8.087, 7.658, 5.869], [5.133, 6.892, 8.261], [8.111, 5.044, 6.271], [3.501, 2.99, 5.833], [4.367, 2.756, 8.866], [4.866, 2.257, 6.323], [0.413, 1.42, 11.131], [2.849, 6.98, 5.475], [6.671, 4.644, 10.591], [3.508, 9.333, 8.156], [3.264, 0.193, 7.262], [6.653, 6.576, 7.813], [2.259, 8.384, 7.693], [5.242, 8.171, 14.47], [1.28, 5.015, 12.001], [2.474, 2.901, 12.228], [4.437, 10.115, 11.125], [0.204, 7.961, 6.181], [2.331, 4.149, 9.766], [7.672, 2.198, 10.534], [4.817, 8.811, 11.973], [5.849, 6.44, 12.36], [1.699, 0.912, 13.742], [8.663, 4.085, 8.807], [6.991, 0.854, 9.863], [3.724, 9.752, 9.708], [9.199, 4.158, 11.448], [5.431, 5.596, 11.06], [1.933, 1.68, 9.043], [9.96, 4.284, 14.23], [9.102, 10.183, 6.386], [2.8, 1.732, 5.05], [9.939, 0.973, 8.615], [10.369, 8.117, 22.523], [2.504, 5.025, 16.864], [10.198, 2.361, 18.399], [6.868, 2.87, 22.526], [9.631, 1.854, 13.469], [1.621, 4.163, 22.897], [3.368, 1.394, 21.136], [1.833, 8.163, 18.735], [10.367, 9.369, 20.94], [3.368, 2.868, 22.523], [3.584, 9.219, 18.503], [8.663, 6.592, 17.501], [8.709, 0.057, 19.321], [8.638, 1.315, 17.654], [8.619, 1.724, 22.95], [3.368, 6.645, 21.138], [6.87, 6.644, 21.137], [8.617, 9.413, 22.898], [8.619, 5.532, 21.425], [8.404, 7.998, 18.898], [10.369, 6.647, 21.134], [1.617, 1.722, 22.948], [10.448, 9.222, 18.788], [1.271, 2.341, 15.994], [4.988, 5.418, 19.375], [0.04, 4.202, 18.882], [3.369, 8.118, 22.525], [5.118, 1.722, 22.949], [10.278, 5.211, 17.108], [9.989, 9.39, 14.869], [10.368, 1.396, 21.137], [5.402, 8.149, 18.091], [4.234, 1.789, 14.078], [5.119, 6.972, 22.95], [7.81, 1.113, 12.846], [6.868, 9.368, 20.941], [10.368, 4.119, 20.943], [7.576, 7.542, 16.021], [5.543, 6.955, 16.225], [6.846, 9.365, 18.804], [6.87, 8.117, 22.524], [1.595, 5.516, 19.253], [2.042, 2.948, 18.848], [5.114, 4.163, 22.898], [8.615, 4.164, 22.9], [4.915, 3.461, 17.723], [6.869, 1.395, 21.138], [3.07, 0.051, 17.09], [8.621, 6.972, 22.95], [5.118, 0.282, 21.425], [8.669, 5.158, 19.205], [1.533, 0.072, 19.331], [3.368, 4.118, 20.94], [3.378, 4.372, 18.604], [6.569, 4.257, 18.75], [1.617, 0.283, 21.422], [10.322, 7.812, 17.326], [5.118, 5.533, 21.425], [5.118, 9.412, 22.898], [8.617, 0.283, 21.424], [6.868, 4.117, 20.942], [7.339, 2.529, 18.33], [1.647, 6.849, 17.147], [1.616, 9.413, 22.896], [6.874, 5.555, 17.292], [5.056, 5.419, 15.284], [3.368, 9.367, 20.94], [10.368, 2.868, 22.526], [1.583, 1.384, 17.72], [1.618, 5.533, 21.425], [1.617, 6.972, 22.95], [7.429, 10.252, 17.085], [8.012, 9.339, 15.439], [3.343, 9.525, 14.974], [5.34, 3.288, 15.419], [9.229, 10.03, 12.332], [10.06, 5.555, 12.658], [1.564, 8.81, 13.368], [10.468, 0.106, 17.204], [5.124, 10.414, 19.304], [0.199, 0.875, 15.134], [3.387, 7.844, 16.642], [7.182, 0.172, 14.254], [0.798, 10.325, 12.333], [0.936, 4.246, 15.766], [8.98, 2.288, 15.86], [0.295, 3.009, 12.205], [7.44, 2.979, 13.804]]}, "structure_after_r2SCAN": {"cell_angstrom": [10.5, 10.5, 28.0], "elements": "O O Si O O O O O O O Si O O O Si Si O O Si Si O O Si Si O O Si O Si Si O Si Si Si Si Si O Si Si O Si O Si O O O O O Si O O O O O O Si O O O O O O O Si O O Si O O O O O Hf O O Hf O O O O O Hf Hf Hf O Hf O O O O Hf O O O Hf O O Hf Hf O O O O O O O Hf O O O Hf Hf Hf O O O O O O O O Hf O O O Hf Hf Hf O Hf O Hf O O Hf O O O O Hf Hf Hf O O Mg Ca Ca O Mg O O O Mg O O Mg Mg O Mg O", "tags": "0101110100101101000010010111110001110000000001010000111101111101111110002112122122111122222122111122112112122111211221212211211212222112112212211111111111111111", "positions_angstrom": [[8.918, 8.432, 8.229], [3.419, 0.644, 11.917], [9.775, 1.052, 6.995], [8.056, 10.202, 9.816], [8.984, 7.989, 10.776], [5.894, 0.488, 11.009], [4.837, 8.443, 7.827], [7.189, 8.431, 12.784], [6.283, 1.078, 8.443], [0.777, 1.049, 6.408], [5.633, 7.994, 12.972], [5.702, 6.305, 5.398], [0.34, 9.705, 9.889], [4.996, 6.607, 9.832], [7.134, 6.383, 6.271], [0.276, 8.281, 14.306], [3.78, 4.45, 5.144], [2.109, 9.531, 5.283], [1.842, 8.138, 6.124], [5.511, 2.351, 7.797], [9.659, 7.536, 13.192], [2.535, 3.349, 7.097], [4.111, 5.93, 5.794], [8.082, 3.897, 10.34], [6.579, 3.515, 7.574], [0.784, 7.076, 15.23], [0.643, 0.886, 9.691], [4.123, 4.73, 11.45], [8.693, 8.53, 12.299], [9.284, 9.127, 9.646], [4.159, 5.885, 7.418], [8.142, 3.76, 7.296], [2.794, 3.078, 8.666], [2.994, 1.737, 13.113], [2.556, 4.385, 11.345], [8.876, 3.184, 14.314], [8.94, 2.442, 6.696], [2.239, 0.499, 5.981], [9.228, 8.556, 6.638], [8.087, 7.658, 5.869], [5.133, 6.892, 8.261], [8.111, 5.044, 6.271], [3.501, 2.99, 5.833], [4.367, 2.756, 8.866], [4.866, 2.257, 6.323], [0.373, 1.431, 11.148], [2.849, 6.98, 5.475], [6.7, 4.728, 10.602], [3.508, 9.333, 8.156], [3.264, 0.193, 7.262], [6.653, 6.576, 7.813], [2.259, 8.384, 7.693], [5.066, 8.317, 14.429], [1.32, 5.192, 11.915], [2.361, 2.983, 12.206], [4.413, 10.188, 11.122], [0.204, 7.961, 6.181], [2.311, 4.18, 9.719], [7.653, 2.248, 10.499], [4.733, 8.837, 11.9], [5.696, 6.477, 12.395], [1.719, 1.002, 13.802], [8.663, 4.085, 8.807], [6.999, 0.88, 9.859], [3.71, 9.824, 9.689], [9.246, 4.218, 11.378], [5.413, 5.618, 11.073], [1.921, 1.691, 9.062], [9.925, 4.405, 14.069], [9.102, 10.183, 6.386], [2.8, 1.732, 5.05], [9.939, 0.973, 8.615], [10.13, 8.586, 22.527], [2.309, 5.352, 16.925], [9.962, 2.744, 18.346], [6.63, 3.338, 22.53], [9.616, 1.895, 13.482], [1.383, 4.631, 22.901], [3.13, 1.862, 21.14], [1.61, 8.598, 18.772], [10.129, 9.837, 20.944], [3.13, 3.336, 22.527], [3.375, 9.637, 18.536], [8.447, 6.958, 17.558], [8.466, 0.515, 19.306], [8.41, 1.706, 17.595], [8.38, 2.192, 22.954], [3.13, 7.113, 21.142], [6.631, 7.112, 21.141], [8.379, 9.881, 22.902], [8.381, 6.0, 21.429], [8.192, 8.424, 18.905], [10.131, 7.115, 21.138], [1.379, 2.19, 22.952], [10.226, 9.628, 18.8], [1.107, 2.697, 15.962], [4.749, 5.86, 19.367], [-0.187, 4.567, 18.896], [3.13, 8.586, 22.529], [4.88, 2.19, 22.953], [10.039, 5.553, 17.132], [9.921, 9.571, 14.84], [10.13, 1.864, 21.141], [5.19, 8.59, 18.083], [4.173, 2.056, 14.09], [4.881, 7.44, 22.954], [7.726, 1.188, 12.81], [6.629, 9.836, 20.945], [10.129, 4.587, 20.947], [7.382, 7.835, 16.027], [5.335, 7.238, 16.276], [6.629, 9.79, 18.812], [6.632, 8.585, 22.528], [1.341, 5.966, 19.233], [1.74, 3.366, 18.909], [4.876, 4.631, 22.902], [8.377, 4.632, 22.904], [4.634, 3.751, 17.898], [6.63, 1.863, 21.142], [2.833, 0.411, 17.089], [8.383, 7.44, 22.954], [4.88, 0.75, 21.429], [8.436, 5.557, 19.235], [1.283, 0.507, 19.332], [3.13, 4.586, 20.944], [3.142, 4.758, 18.699], [6.335, 4.637, 18.816], [1.379, 0.751, 21.426], [10.118, 8.177, 17.353], [4.88, 6.001, 21.429], [4.88, 9.88, 22.902], [8.379, 0.752, 21.428], [6.63, 4.585, 20.946], [7.105, 2.994, 18.104], [1.43, 7.17, 17.281], [1.378, 9.881, 22.9], [6.627, 5.962, 17.4], [4.875, 5.66, 15.385], [3.13, 9.835, 20.944], [10.13, 3.336, 22.53], [1.357, 1.8, 17.74], [1.379, 6.001, 21.429], [1.379, 7.44, 22.954], [7.244, 10.606, 17.054], [7.947, 9.603, 15.516], [3.163, 9.722, 15.014], [4.993, 3.532, 15.65], [9.105, 10.09, 12.294], [10.075, 5.69, 12.538], [1.453, 8.892, 13.394], [10.267, 0.474, 17.167], [4.898, 10.856, 19.294], [0.148, 1.092, 15.192], [3.171, 8.133, 16.681], [7.067, 0.272, 14.211], [0.602, 10.463, 12.528], [0.752, 4.642, 15.749], [8.78, 2.585, 15.776], [0.255, 3.078, 12.206], [7.454, 3.097, 13.528]]}, "run_times": ["melt and quench of 2 cells with the learned potential PET-MAD, 64 runs (160 atoms): 2,763 to 6,867 s each on 4 vCPUs (AMD EPYC).", "r²SCAN relaxation, 128 runs (160 atoms): 96 to 1,149 s each on 16 vCPUs (AMD EPYC, Intel Xeon).", "HSE06 single point, 4 runs (160 atoms): 396 to 776 s each on 16 vCPUs (AMD EPYC, Intel Xeon)."]}